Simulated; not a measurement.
{"molecule": "Bi(NH2)", "what": "The cross section and rate for the ionisation of amidobismuth by electrons, with its polarisability, in the gas", "formula": "H2BiN", "ligands": {"NH2": "amido"}, "about": "Each species is calculated as one molecule in vacuum, in its lowest form found. Molecules are chosen to fill series, and some have never been made.", "series": ["The ions of M(NH2), in the gas", "The ions of BiX, in the gas", "The ions of Bi(NH2)ₙ, in the gas"], "method": {"structure": "The lowest form found of the neutral, a triplet, from starts that the learned potential OrbMol-v2 proposed. It was relaxed in ωB97X-D3(BJ), in PySCF.", "cross_section": "The binary-encounter-Bethe (BEB) model of Kim and Rudd (Phys. Rev. A 50, 3954), a formula with no fitted constant, on the binding and kinetic energies of Hartree–Fock orbitals from PySCF 2.15.1. Those are in def2-TZVP. The level with the largest share (94%) of the orbital that ωB97X-D3(BJ)'s ion lacks is moved to ωB97M-V's vertical ionisation energy, as is any that lies above that, and the others keep Hartree–Fock's energies, which are often too deep. The rates depend strongly on those levels, so they're rougher than the peak. It's the total over all the ions that a collision gives, but leaves out excitation followed by autoionisation. Orbitals of like energies are listed together. Atoms beyond Ne have that basis uncontracted, and SBKJC core potentials, after Huo and Kim (Chem. Phys. Lett. 319, 576). Ionisation from those cores is left out.", "on_G₀W₀'s_levels": "The same sum, on ωB97X-D3(BJ)'s orbitals in that basis, with their binding energies from PySCF's G₀W₀ (density-fitted, by analytic continuation), and with no level moved. Each estimates a band of the photoelectron spectrum, without spin–orbit coupling, though beyond about 20 eV a real band often breaks up into satellites. Levels that DFT puts deeper than 40 eV only keep DFT's energies, and are marked so. A level's make-up is Löwdin's, in the free atoms' orbitals. Each spin has levels of its own, which only roughly stand for the ion's multiplets.", "dipole_and_polarisability": "ωB97M-V without its VV10 term, in PySCF, with all electrons in x2c-TZVPPall and diffuse functions. The polarisability is the electronic part alone, from the dipole in small static fields."}, "checks_against_measurements": ["On 13 measured peak cross sections of main-group molecules (etchants, CO2 and halides of Si, Ga, Ge and Sn), BEB on Hartree–Fock's levels is off by a mean of 1.54 Å² (20.6%), and it misses the limits that were set beforehand (20% in values, 50% in their differences, and 85% of those with the right sign). Its mean signed error is -9.8%, and its largest is 3.71 Å². Its differences between related molecules are 38% off, and 10 of the 11 that are clearly not zero have the right sign. On those 13, BEB on G₀W₀'s levels is off by 22.7%, and misses the limits too. On 7 more (alcohols, oxides of nitrogen and C2H2), which are too few to judge, the two are off by 12.5% and 20.6%, or 16.1% and 19.5% with a rough value for SiMe4.", "The rates, and the cross sections away from the peak, aren't checked.", "On 240 measured photoelectron bands up to 20 eV, of 50 small closed-shell molecules with no metal (matched in order), G₀W₀ is off by a mean of 0.24 eV (1.6%) and at most 1.0 eV, which passes the limit of 3% that was set beforehand. On 58 measured first bands of closed shells, many with heavy atoms, G₀W₀ is off by a mean of 0.15 eV (1.3%) and at most 0.5 eV, which passes the limit of 3% that was set beforehand. Radicals' aren't checked.", "On 16 measured polarisabilities (of hydrides, halides, three metallocenes and OsO4), ωB97M-V is off by a mean of 0.31 Å³ (3.6%), which passes the limit of 6% that was set beforehand, as do its trends. It had no case like this one, so this counts as unchecked."], "vertical_ionisation_energy_eV": {"ωB97M-V": 7.48, "PBE0-D3(BJ)": 7.49, "r²SCAN-D4": 7.5, "B2GP-PLYP-D3(BJ)": 7.4, "CCSD(T)": 7.4}, "Hartree–Fock_orbitals_[binding_eV,kinetic_eV,electrons]": [[7.8, 15.4, 1, "moved to the ionisation energy"], [8.4, 10.2, 1], [10.2, 33.8, 1], [11.1, 32.4, 1], [12.2, 31.1, 1], [13.1, 34.2, 1], [17.0, 34.6, 2], [17.8, 16.8, 1], [20.8, 13.0, 1], [29.9, 47.4, 2], [422.6, 602.0, 2]], "BEB_cross_section_Å²": {"8 eV": 0.105, "10 eV": 0.802, "12 eV": 1.64, "15 eV": 2.91, "20 eV": 4.57, "30 eV": 6.56, "50 eV": 7.73, "70 eV": 7.66, "100 eV": 7.08, "200 eV": 5.25, "500 eV": 2.94, "1000 eV": 1.74}, "its_peak": {"eV": 56, "Å²": 7.77}, "BEB_rate_coefficient_for_Maxwellian_electrons_m³_per_s": {"kT = 2 eV": {"value": 8.7e-16, "with_the_methods'_highest_and_lowest_ionisation_energies": [8.6e-16, 9e-16]}, "kT = 3 eV": {"value": 4.5e-15, "with_the_methods'_highest_and_lowest_ionisation_energies": [4.5e-15, 4.6e-15]}, "kT = 5 eV": {"value": 2e-14, "with_the_methods'_highest_and_lowest_ionisation_energies": [2e-14, 2e-14]}, "kT = 10 eV": {"value": 7.5e-14, "with_the_methods'_highest_and_lowest_ionisation_energies": [7.5e-14, 7.6e-14]}}, "on_G₀W₀'s_levels": {"G₀W₀_levels_[binding_eV,kinetic_eV,electrons,make-up]": [[7.5, 17.2, 1, "81% Bi 6p"], [8.2, 10.4, 1, "97% Bi 6p"], [9.5, 35.2, 1, "81% N 2p"], [10.2, 33.5, 1, "74% N 2p, 22% Bi 6p"], [11.7, 32.6, 1, "52% N 2p, 21% Bi 6p"], [12.3, 34.1, 1, "58% N 2p, 21% Bi 6p"], [16.0, 35.4, 2, "64% N 2p, 32% H 1s"], [17.1, 14.9, 1, "74% Bi 6s, 22% N 2p"], [18.7, 13.7, 1, "81% Bi 6s"], [25.9, 47.7, 2, "60% N 2s, 29% H 1s"], [391.5, 601.5, 2, "100% N 1s", "DFT's"]], "BEB_cross_section_Å²": {"8 eV": 0.092, "10 eV": 0.857, "12 eV": 1.79, "15 eV": 3.16, "20 eV": 4.97, "30 eV": 7.11, "50 eV": 8.32, "70 eV": 8.23, "100 eV": 7.59, "200 eV": 5.61, "500 eV": 3.13, "1000 eV": 1.86}, "its_peak": {"eV": 56, "Å²": 8.36}, "BEB_rate_coefficient_for_Maxwellian_electrons_m³_per_s": {"kT = 2 eV": 9.3e-16, "kT = 3 eV": 4.9e-15, "kT = 5 eV": 2.2e-14, "kT = 10 eV": 8.1e-14}, "agreement": "Its first level, at 7.51 eV, is within 1% of ωB97M-V's vertical ionisation energy. Its peak is 8% above that on Hartree–Fock's levels, and its rate at kT = 3 eV is 8% above theirs."}, "in_ωB97M-V": {"dipole_moment_D": 1.09, "mean_polarisability_Å³": 8.97}, "atoms_in_ωB97X-D3(BJ)_Å": "Bi 0.000 0.000 0.000; N -0.251 -0.336 -2.084; H 0.593 -0.202 -2.627; H -0.631 -1.246 -2.310", "run_times": ["ωB97X-D3(BJ) relaxations of a neutral species, with its vibrations, and its single points in four functionals and with spin–orbit coupling, and its ions at that structure, its Hartree–Fock orbitals and its dipole in small fields, in PySCF (4 atoms): 257 s on 4 vCPUs (AMD EPYC).", "ωB97X-D3(BJ) single points of a neutral and its cation, with the neutral's Hartree–Fock orbitals and G0W0 levels, in PySCF (4 atoms): 20 s on 4 vCPUs (AMD EPYC)."]}